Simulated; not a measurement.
{"formula": "CsKYb2P2", "space_group": "P4mm", "property": "lattice thermal conductivity", "of": {"temperature_K": 600}, "method": {"name": "the phonons' Boltzmann equation with three-phonon, four-phonon and isotope scattering but none by electrons, and wave-like tunnelling between branches, on forces from r²SCAN+rVV10", "program": "The DFT code, phono3py 4.13 and FourPhonon 1.3, with our own scripts for the force constants", "known_error": "In our tests near 300 K, some in PBEsol, crystals that were too anharmonic for this method or had imaginary modes came out at 0.3 to 4 times the measured value."}, "notes": ["Cs and K are ordered here on sites with like surroundings, over which a real sample may mix them at random. The conductivity is the ordered model's. Scattering by disorder is left out, so the disordered alloy's may be several times lower, above all where it mixes unlike masses.", "As calculated, the crystal has no gap, or one of under 0.1 eV. Heat that electrons carry, which is most of a good metal's, is left out, and so is their scattering of phonons.", "Wavevectors q are in the reciprocal axes of the conventional cell.", "The values leave out spin–orbit coupling.", "The remaining notes are on the crystal's structure and ground state.", "r²SCAN binds trivalent Yb too weakly, by about 0.6 eV for each Yb atom beyond its usual error, and divalent YbCl₂ by 0.4, in our tests against measurement.", "r²SCAN puts ytterbium's filled 4f states too high, so the real gap may be much wider than r²SCAN's."], "caution": "Some of these results are doubtful; see the notes after them.", "values": {"conductivity_W_per_m_K": null}, "structure": {"cell": {"a": 4.939, "c": 7.839}, "sites": [["Cs", "1a", 0, 0, 0], ["K", "1b", 0.5, 0.5, 0.2454], ["Yb", "2c", 0.5, 0, 0.6197], ["P", "1a", 0, 0, 0.4453], ["P", "1b", 0.5, 0.5, 0.8003]], "relaxed_in": "r²SCAN+rVV10", "starting_structure": "a calculated one from the Open Quantum Materials Database"}, "ground_state": {"method": "r²SCAN+rVV10", "program": "dft", "energy_above_hull_meV_per_atom": 67, "magnetic_order": "none"}, "notes_on_the_results": {"notes": ["The conductivity isn't settled, since in displacements as large as thermal motion's at 600 K the cubic forces are 31.3% of the harmonic ones, and we trust force constants of the lattice at rest only up to 30%. Its phonons' widths are on average 7.9% of their frequencies. The fitted force constants give no imaginary phonon.", "The solution itself came to 0.45 W/(m K), as a mean over directions. That and the figures below may be far off, and count as no values. In our tests, crystals that were too anharmonic mostly came out at 0.4 to 0.9 times their measured conductivities, but CuI at 4 times. The force constants were fitted to the forces in 156 randomly displaced supercells, without the long-range forces of Born charges, for which the crystal's gap in r²SCAN+rVV10 is too narrow.", "By direction, the solution came to 0.55 W/(m K) in the plane of a and b, and 0.25 along c.", "The heat capacity is 1.29 MJ/(m³ K). In displacements as large as classical thermal motion's, the cubic forces are 31% of the harmonic ones. The strongest bonds set that figure, which says little of a loosely held atom. Over all the modes, most of which carry little heat, the phonons' widths are on average 7.9% of their frequencies, and would be 4.7% without four-phonon scattering. Four-phonon collisions make 36% of the scattering of those that carry the heat.", "Half of the heat is carried by phonons below 28 cm⁻¹, and nine tenths below 84, in a spectrum that reaches 242 and whose widest gap runs from 118 to 188. Half is carried by free paths of over 4.9 nm, in modes that hold 1.3% of the heat capacity. Half is carried by phonons that are faster than 1.5 km/s, and half by those that live longer than 3.1 ps. These medians follow whichever modes still carry the heat, so more scattering can raise them. Those figures are of the mean over directions. In the worst one, half of the heat is carried by modes that hold 0.37% of the heat capacity, and the carriers' velocities have a median component that way of 0.94 km/s, and their lifetimes a median of 4.3 ps. In the best, those are 0.85%, 1.2 km/s and 3.0 ps.", "By frequency, in steps of 20 cm⁻¹ from zero, the shares of the heat are 36, 29, 15, 8, 5 and 1%, with 5% above 120. By branch, counted from the lowest at each wavevector, the first 6 carry 20, 26, 26, 6, 4 and 2%, and the other 12 together 17%.", "These are the 8 modes with the largest shares of the heat on this mesh of 2,025 wavevectors, each with its number of equivalent wavevectors, its frequency, speed and lifetime, and their joint share: branch 3 at q = (1/15, 0, 0), ×4, 14 cm⁻¹, 3.0 km/s, 23 ps, 4.7%; branch 2 at q = (1/15, 0, 0), ×4, 9 cm⁻¹, 2.1 km/s, 35 ps, 3.2%; branch 3 at q = (1/15, 0, 1/9), ×8, 17 cm⁻¹, 2.6 km/s, 11 ps, 2.8%; branch 2 at q = (1/15, 1/15, 0), ×4, 13 cm⁻¹, 2.0 km/s, 36 ps, 2.6%; branch 2 at q = (1/15, 0, 1/9), ×8, 10 cm⁻¹, 1.9 km/s, 15 ps, 2.2%; branch 3 at q = (1/15, 1/15, 0), ×4, 20 cm⁻¹, 3.0 km/s, 12 ps, 1.9%; branch 3 at q = (1/15, 1/15, 1/9), ×8, 22 cm⁻¹, 2.8 km/s, 6.7 ps, 1.8%; branch 2 at q = (1/15, 1/15, 1/9), ×8, 13 cm⁻¹, 1.9 km/s, 15 ps, 1.7%. The modes nearest Γ also stand for the longer waves that the mesh misses, so their shares, and those of the lowest frequencies, depend on the mesh. The four-phonon rates are sampled at random, so the lifetime and share of a mode that is scattered mostly that way can be far off.", "It would be 55% higher without four-phonon scattering, the same with one isotope of each element, and the same by relaxation times, which treat every collision as resisting the flow. Tunnelling between modes gives 21% of it, or 0.10 W/(m K), which is left out of the shares of the heat above. Our own correction for the longest sound waves, which phono3py's mesh samples poorly, gives 8% of the conductivity. In grains of 100 nm, whose walls scatter every phonon, it is 0.41 W/(m K), or 91% as much. That includes 0.10 W/(m K) of tunnelling, which was calculated again with the walls' scattering added to the modes' widths. Of the heat in those grains, tunnelling aside, half is carried below 31 cm⁻¹ and nine tenths below 88, and the lowest three branches carry 68%. With tunnelling, the conductivity within such a grain is 0.49 W/(m K) along a, 0.49 along b and 0.23 along c. Tunnelling isn't calculated again for the mean values without four-phonon scattering and with one isotope of each element, but is held at 0.10 W/(m K).", "By the fitted force constants, the lowest optical mode at Γ is 44 cm⁻¹, moving the atoms mostly perpendicular to c, with 55% of its kinetic energy on Cs, 26% on Yb and 15% on K; and the lowest mode of the waves that double the cell, at Z, is 13 cm⁻¹, moving the atoms mostly perpendicular to c, with 65% of its kinetic energy on Yb, 22% on Cs and 12% on P. Under 40 cm⁻¹ the fit can be off by tens of cm⁻¹, and can hide a weak instability. A mode can be low because its atoms are heavy, so these shares needn't show which atom is held most loosely.", "At 600 K its phonons are strongly damped. Heat then also shifts their frequencies, which is left out, and can change the value by a third or more.", "A separate calculation of its harmonic spectrum, by frozen waves, found no imaginary mode at its own wavevectors.", "The remaining notes are on the crystal's structure and ground state.", "Spin–orbit coupling takes the ground state's density of states at the Fermi level from 0.00 to 0.79 per eV per atom."]}, "run_times": {"this_property": ["Drawing of randomly displaced supercells: 1 s on 4 vCPUs (AMD EPYC).", "r²SCAN+rVV10 single point, 160 runs: from 12 s (18 atoms, 30 k-points) to 1.7 min (30 atoms, 4×4×4 k-mesh) on 16 vCPUs, summing to 86 min.", "phono3py and FourPhonon, phonon Boltzmann transport with three-phonon scattering and randomly sampled four-phonon processes, after a fit of force constants to given forces (6 atoms, 2,025 three-phonon q-points): 3.1 min on 16 vCPUs (AMD EPYC).", "Together these used 24 vCPU-hours."]}}